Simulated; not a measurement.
{"formula": "Co3O4", "space_group": "Fd-3m", "property": "orbital make-up of the electronic states", "method": {"name": "r²SCAN+U (U = 2.3 eV on Co), with Löwdin's projections of the states", "program": "our DFT code", "known_error": "In our tests on eleven compounds of Cr to Ni, VASP's U, which acts on other orbitals than our DFT code's, gave the d states 1 to 9 points more of the valence edge, in one made the lowest empty state another band's, and moved the d states' centre up by up to 0.4 eV and the anion's p down by up to 0.6 in the five where those were compared, while another choice of orbitals often changes a share by 10 to 60% of itself."}, "notes": ["Our DFT code projects the states on free atoms' orbitals, made orthogonal by Löwdin's method, and our own script averages over energy, so counts and shares are approximate.", "A shell's centre is the mean energy of the middle 80% of its filled states, over all its element's atoms, and its marks are the means around their 10% and 90% points. Its count includes its share of the bonds, so a formally empty shell has one too.", "What a shell has below the lowest energy that is counted, as in the 2s bands of N, O and F, is left out, so its count can be short.", "Energies are from the valence-band top, and states are counted down to −12 eV. A shell may have gaps between its marks, so its centre is a mean and needn't be a level. Weight in a distant band can pull a mark far out, and the centre too.", "The U lowers the filled states of the shell that it acts on and raises the empty ones, so these figures depend on its size.", "The shares of the highest filled and the lowest empty state are means over any states that are degenerate with them. Those within 0.3 eV can differ, since a flatter band nearby can outweigh that state.", "The rest of the states lies in shells that aren't named, such as most elements' outer s, or in no orbital, as between the atoms. Most metals' empty p shells aren't projected on, so their neighbours' counts and shares take in part of that weight.", "The remaining notes are on the crystal's structure and ground state.", "In our tests on oxides, the gap in r²SCAN with a U missed measured ones by 0.5 eV on average, and was about as often too wide as too narrow.", "r²SCAN+U can choose the wrong magnetic order, or give one to a crystal that really has none."], "caution": "The crystal's structure or ground state is in some doubt; see the notes after the results.", "values": {"filled_shells": {"Co 3d": {"electrons_per_atom": 7.2, "centre_eV": -2.23, "lower_mark_eV": -5.4, "upper_mark_eV": -0.5}, "O 2p": {"electrons_per_atom": 5.1, "centre_eV": -3.78, "lower_mark_eV": -6.2, "upper_mark_eV": -0.8}}, "shares_within_0.3_eV_of_the_valence_band_top_percent": {"Co 3d": 63, "O 2p": 35, "the rest": 1}, "shares_within_0.3_eV_of_the_conduction_band_bottom_percent": {"Co 3d": 74, "O 2p": 13, "the rest": 13}, "shares_of_the_highest_filled_state_percent": {"Co 3d": 60, "O 2p": 39, "the rest": 1}, "shares_of_the_lowest_empty_state_percent": {"Co 3d": 75, "O 2p": 10, "the rest": 16}}, "structure": {"origin_choice": 2, "cell": {"a": 8.085}, "sites": [["Co", "8a", 0.125, 0.125, 0.125], ["Co", "16d", 0.5, 0.5, 0.5], ["O", "32e", 0.2639, 0.2639, 0.2639]], "relaxed_in": "r²SCAN+U (U = 2.3 eV on Co)", "starting_structure": "a calculated one from the Materials Project"}, "ground_state": {"method": "r²SCAN+U", "program": "our DFT code", "energy_above_hull_meV_per_atom": 0, "magnetic_order": "antiferromagnetic"}, "notes_on_the_results": {"notes": ["The remaining notes are on the crystal's structure and ground state.", "The crystal's relaxation began in space group Imma with 14 atoms in the primitive cell, and ended within 0.03 Å of the higher symmetry of space group Fd-3m.", "The electrons with a U may settle in several states, and this is the lowest that a search found in this cell."]}, "run_times": {"this_property": ["Our DFT code, r²SCAN+U single point with density of states (28 atoms, 6×6×6 k-mesh, 12×12×12 k-mesh for the density of states, spin-polarised): 2.5 min on 16 vCPUs (AMD EPYC)."]}}